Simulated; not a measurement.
{"formula": "Co6Si2B", "space_group": "P-62m", "property": "magnetic ground state among collinear orders", "method": {"name": "r²SCAN", "program": "dft", "known_error": "On metals of V to Ni other than oxides and halides in our tests, it told rightly whether a magnet has a net moment or is an antiferromagnet in 82 of 96, made strong magnets' net moments 14% too large on average, and gave moments to 13 of 22 that have no magnetic order. Its competing phases and elements may have used one too. Put on one zero, their energies agreed within 0.13 meV per atom in nine of ten, but about one magnetic run in fifty ended in another state."}, "notes": ["The moments are spins alone, and a site's is that within a sphere whose radius is about 0.4 of its atom's shortest bond.", "A label such as Co1 counts that element's sites, in the structure's order.", "r²SCAN puts the magnetic metals Cr, Fe and Co too low in energy beside many of their compounds, so one that has been made can seem unstable, most of all where that element is among its competing phases.", "r²SCAN can give a metal moments that are too large, or that the real one lacks, and can choose the wrong order."], "caution": "Some of these results are doubtful; see the notes after them.", "structure": {"cell": {"a": 6.212, "c": 2.705}, "sites": [["Co", "3f", 0.244, 0, 0], ["Co", "3g", 0.6073, 0, 0.5], ["Si", "2c", "1/3", "2/3", 0], ["B", "1b", 0, 0, 0.5]], "relaxed_in": "r²SCAN", "starting_structure": "a calculated one from the Alexandria database"}, "values": {"magnetic_order": "antiferromagnetic", "kind_of_order_is_decided_in_this_method": true, "net_moment_μB_per_formula_unit": 0.0, "site_moments_μB": {"Co1": [1.4, -1.4, 1.2, -1.2], "Co2": [1.47, -1.47, 1.12, -1.12], "B": [0.06, -0.06]}, "list_of_orders": [{"order": "parallel spins", "energy_meV_per_magnetic_atom": 0}, {"order": "the ground state's order (spins opposed in none of the Co1–Co2 pairs at 2.53 Å, 2/3 at 2.61 Å and none of the Co1–Co1 pairs at 2.65 Å)", "energy_meV_per_magnetic_atom": 5.6}, {"order": "spins opposed in 2/3 of the Co1–Co2 pairs at 2.53 Å, none at 2.61 Å and none of the Co1–Co1 pairs at 2.65 Å (0.4 to 1.3 μB on Co)", "energy_meV_per_magnetic_atom": 48}]}, "ground_state": {"method": "r²SCAN", "program": "dft", "energy_above_hull_meV_per_atom": 44}, "notes_on_the_results": {"notes": ["By their coarse meshes of k-points, the list's energies can be several meV off.", "Spins are parallel out to 2.53 Å, and opposed in 2/3 of the Co1–Co2 pairs at 2.63 Å and in none of the Co1–Co1 pairs at 2.71 Å.", "This is the lowest state found from ten collinear starts. The list's distances and energies, per Co, are from rougher runs with fewer k-points, on the structure relaxed from parallel spins. With the two compared states relaxed and with the full k-points, this state lies 6.8 meV per Co below parallel spins. The list leaves out further states, from +52 up.", "In its magnetic order, a distortion strains the crystal by up to 1.3% and shifts atoms by up to 0.09 Å, which is averaged out in the structure that is given."]}}